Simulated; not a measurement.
{"film": "amorphous In–Ga–Zn oxide (In:Ga:Zn = 1:3:6)", "defect": "none", "method": "Plane-wave PAW DFT in VASP 6.6.1, with the potentials In_d, Ga_d_GW, Zn, O and H, at 450 eV, in a periodic amorphous cell of about 72 metal atoms, made self-consistent at the one k-point (¼, ¼, ¼). Each run begins with a rough one in PBEsol, which in a charged cell gives a BRMIX warning, as it starts from neutral atoms. Every run is a single point at a structure that r²SCAN relaxed in our DFT code, in a cell that a learned potential had quenched. r²SCAN and LAK are meta-GGAs, and HSE06 is a screened hybrid. A shift is a core electron's binding energy, as XPS sees it, less its element's mean in the perfect cell. An initial-state shift has no hole, and is that of the depth of r²SCAN's 1s level, for the metals too. A shift with the hole comes from the cost in total energy of taking an electron from one atom's O 1s, In 3d, Ga 2p or Zn 2p shell and out of the cell, while the valence electrons relax, without spin, and the atoms and the other core electrons are held. That cost less the 1s level's depth is set against its mean over eight O, or two atoms of that metal, drawn at random from the perfect cell, and the difference is added to the initial-state shift. So a cell's drawn atoms of one element have the same mean shift in every method, and the methods' agreement on the metals is partly by construction. The crystals were relaxed in r²SCAN in VASP, and then run likewise. In, Ga and Zn count as bonded to O within 2.65, 2.35 and 2.5 Å, and to H within 2.45, 2.2 and 2.25, and H to O within 1.3.", "film's_making": "The film is modelled by 8 cubic, periodic and stoichiometric cells of 154 atoms, with no surface and no hydrogen of their own. A learned potential cooled each from a melt, at 10 K/ps from 1,900 to 700 K, at no pressure. r²SCAN relaxed the cells to zero pressure, though a cube keeps a shear stress of about 1 GPa, and aged them: it put a vacancy (neutral, and +2) or a proton at each O, or a hydride beside each metal atom, relaxed, undid that and relaxed again, and kept any form that was over 0.04 eV lower with no O–O or metal–metal bond. A wider search can still find lower ones. A sputtered or ALD film isn't made so, and its structure may differ.", "known_errors": "An initial-state shift can have the wrong sign beside a defect: in our first 450 or so defects, r²SCAN's hole added 0.4 to 1.0 eV at a hydroxyl, and took 0.3 to 1.0 eV from a metal with trapped electrons, 0.2 ± 0.1 from a hydride's metal and 0.1 ± 0.2 from an O beside a vacancy. Beside a charged defect that was alone, with no free carriers, the shifts would be roughly 0.2 eV higher for each positive charge and lower for each negative one, which can be 100% of them, and that isn't added. The few drawn atoms leave the zero of the shifts with a hole unsure by about 0.04 eV, or 8% of a shift of 0.5 eV. In five defects' cells, a cutoff of 600 eV or four k-points moved r²SCAN's shifts by at most 0.01 eV, or 2% of their mean size. Between gases, such shifts were within about 5% of those of PySCF with all electrons, though each metal had only two or three gases. No larger cell was tried, and no second code has repeated a film.", "lab_check": "Against hydroxyls' measured O 1s shifts in eight crystalline hydroxides and oxyhydroxides, r²SCAN's were 14% (0.16 eV) off on average, mostly too small, which passes our bar of 25%. LAK's and HSE06's were 12% off. In amorphous InGaZnO₄, ZnGa₂O₄ and ZnAl₂O₄, seven separations of O 1s from a metal's line, less the same in that metal's own oxide, were 92% (0.23 eV) off in r²SCAN, which misses that bar, though the sources themselves scatter by 0.1 to 0.3 eV. The shifts of metal–metal bonds in GaSe and InSe had the right sign and were 33% too small, but are too few for a test. No shift at a vacancy or a hydride was checked.", "series": "XPS shifts: perfect cells of amorphous In–Ga–Zn oxide (In:Ga:Zn = 1:3:6)", "cell": {"name": "cell 4", "atoms": "In7 Ga21 Zn42 O84", "side_Å": 12.47, "film's_density_g/cm³": 5.44}, "atoms": [{"line": "In 3d of atom 0", "neighbours": "O at 2.03, 2.05, 2.13, 2.42, 2.47 and 2.49 Å; nearest metal Zn at 3.19 Å", "initial-state_shift_in_r²SCAN_eV": 0.21, "shift_with_the_hole_eV": {"r²SCAN": 0.23, "LAK": 0.23, "HSE06": 0.24}}, {"line": "In 3d of atom 3", "neighbours": "O at 2.03, 2.08, 2.19, 2.46, 2.48 and 2.50 Å; nearest metal Ga at 3.16 Å", "initial-state_shift_in_r²SCAN_eV": 0.45, "shift_with_the_hole_eV": {"r²SCAN": 0.42, "LAK": 0.43, "HSE06": 0.42}}, {"line": "Ga 2p of atom 7", "neighbours": "O at 1.83, 1.91, 1.93, 1.99 and 2.08 Å; nearest metal Zn at 2.74 Å", "initial-state_shift_in_r²SCAN_eV": 0.01, "shift_with_the_hole_eV": {"r²SCAN": 0.0, "LAK": 0.01, "HSE06": 0.0}}, {"line": "Ga 2p of atom 14", "neighbours": "O at 1.82, 1.89, 1.92, 2.03 and 2.05 Å; nearest metal Zn at 2.86 Å", "initial-state_shift_in_r²SCAN_eV": -0.26, "shift_with_the_hole_eV": {"r²SCAN": -0.25, "LAK": -0.25, "HSE06": -0.25}}, {"line": "Zn 2p of atom 54", "neighbours": "O at 1.94, 2.00, 2.01 and 2.11 Å; nearest metal Zn at 2.87 Å", "initial-state_shift_in_r²SCAN_eV": 0.47, "shift_with_the_hole_eV": {"r²SCAN": 0.53, "LAK": 0.56, "HSE06": 0.57}}, {"line": "Zn 2p of atom 56", "neighbours": "O at 1.91, 1.93, 1.99 and 2.05 Å; nearest metal Ga at 2.87 Å", "initial-state_shift_in_r²SCAN_eV": -0.3, "shift_with_the_hole_eV": {"r²SCAN": -0.37, "LAK": -0.4, "HSE06": -0.4}}, {"line": "O 1s of atom 77", "neighbours_(and_how_many_O_each_metal_has)": "Ga at 1.84 Å (4 O), Ga at 1.87 Å (5 O), Zn at 1.92 Å (4 O)", "initial-state_shift_in_r²SCAN_eV": 0.1, "shift_with_the_hole_eV": {"r²SCAN": 0.3, "LAK": 0.33, "HSE06": 0.31}}, {"line": "O 1s of atom 82", "neighbours_(and_how_many_O_each_metal_has)": "Zn at 1.91 Å (4 O), Zn at 1.96 Å (4 O), Zn at 1.97 Å (4 O), Zn at 2.09 Å (5 O)", "initial-state_shift_in_r²SCAN_eV": -0.03, "shift_with_the_hole_eV": {"r²SCAN": -0.13, "LAK": -0.15, "HSE06": -0.15}}, {"line": "O 1s of atom 101", "neighbours_(and_how_many_O_each_metal_has)": "Ga at 1.85 Å (4 O), Zn at 1.90 Å (4 O), Ga at 1.90 Å (4 O)", "initial-state_shift_in_r²SCAN_eV": 0.36, "shift_with_the_hole_eV": {"r²SCAN": 0.51, "LAK": 0.53, "HSE06": 0.56}}, {"line": "O 1s of atom 115", "neighbours_(and_how_many_O_each_metal_has)": "Ga at 1.82 Å (4 O), Zn at 1.97 Å (5 O), In at 2.03 Å (6 O)", "initial-state_shift_in_r²SCAN_eV": -0.3, "shift_with_the_hole_eV": {"r²SCAN": -0.24, "LAK": -0.22, "HSE06": -0.24}}, {"line": "O 1s of atom 120", "neighbours_(and_how_many_O_each_metal_has)": "Ga at 1.85 Å (4 O), Zn at 1.93 Å (4 O), Zn at 1.99 Å (4 O), Zn at 2.13 Å (4 O)", "initial-state_shift_in_r²SCAN_eV": 0.23, "shift_with_the_hole_eV": {"r²SCAN": 0.26, "LAK": 0.25, "HSE06": 0.25}}, {"line": "O 1s of atom 122", "neighbours_(and_how_many_O_each_metal_has)": "Ga at 1.90 Å (5 O), Zn at 1.91 Å (4 O), Zn at 2.01 Å (5 O), Zn at 2.22 Å (4 O)", "initial-state_shift_in_r²SCAN_eV": 0.15, "shift_with_the_hole_eV": {"r²SCAN": 0.04, "LAK": 0.03, "HSE06": 0.04}}, {"line": "O 1s of atom 123", "neighbours_(and_how_many_O_each_metal_has)": "Zn at 1.89 Å (4 O), Zn at 1.96 Å (4 O), In at 2.05 Å (6 O)", "initial-state_shift_in_r²SCAN_eV": -0.44, "shift_with_the_hole_eV": {"r²SCAN": -0.58, "LAK": -0.57, "HSE06": -0.59}}, {"line": "O 1s of atom 127", "neighbours_(and_how_many_O_each_metal_has)": "Ga at 1.81 Å (4 O), Zn at 2.03 Å (5 O), Zn at 2.03 Å (5 O), In at 2.49 Å (6 O)", "initial-state_shift_in_r²SCAN_eV": -0.15, "shift_with_the_hole_eV": {"r²SCAN": -0.24, "LAK": -0.27, "HSE06": -0.26}}], "initial-state_shifts_of_all_its_atoms_in_r²SCAN_eV": {"In": {"atoms": 7, "standard_deviation": 0.24, "least": -0.32, "most": 0.45, "mean_by_neighbours,_where_three_or_more_have_them": {"the 3 with 5 O": -0.05, "the 4 with 6 O": 0.04}}, "Ga": {"atoms": 21, "standard_deviation": 0.28, "least": -0.45, "most": 0.56, "mean_by_neighbours,_where_three_or_more_have_them": {"the 16 with 4 O": 0.05, "the 5 with 5 O": -0.17}}, "Zn": {"atoms": 42, "standard_deviation": 0.31, "least": -0.45, "most": 0.7, "mean_by_neighbours,_where_three_or_more_have_them": {"the 33 with 4 O": 0.02, "the 7 with 5 O": -0.11}}, "O": {"atoms": 84, "standard_deviation": 0.39, "least": -0.69, "most": 0.88, "mean_by_neighbours,_where_three_or_more_have_them": {"the 8 with Ga2Zn": 0.01, "the 9 with Ga2Zn2": 0.36, "the 12 with GaZn2": -0.22, "the 15 with GaZn3": 0.19, "the 3 with In2GaZn": 0.02, "the 5 with InGaZn": -0.38, "the 11 with InGaZn2": -0.01, "the 4 with InZn2": -0.51, "the 4 with InZn3": -0.19, "the 6 with Zn4": 0.08}}}, "mean_binding_energy_of_O_1s_less_a_metal_line's,_less_the_same_in_its_crystalline_oxide_eV": {"In 3d, against In₂O₃": {"r²SCAN": 0.39, "LAK": 0.35, "HSE06": 0.33}, "Ga 2p, against β-Ga₂O₃": {"r²SCAN": -0.17, "LAK": -0.18, "HSE06": -0.17}, "Zn 2p, against ZnO": {"r²SCAN": -0.25, "LAK": -0.25, "HSE06": -0.22}}, "mean_seconds_for_one_hole_on_16_vCPUs,_with_the_last_two_starting_from_r²SCAN's_orbitals": {"the start in PBEsol": 202, "r²SCAN": 281, "LAK": 355, "HSE06": 2324}, "run_times": ["r²SCAN ground state, with core levels and field gradients, in VASP (154 atoms): 477 s on 16 vCPUs (Intel Xeon).", "single points with a core hole in r²SCAN, then LAK, then HSE06, in VASP, 14 runs (154 atoms): 1,959 to 4,073 s each on 16 vCPUs (AMD EPYC, Intel Xeon).", "LAK ground state, with core levels and field gradients, in VASP (154 atoms): 521 s on 16 vCPUs (Intel Xeon).", "HSE06 ground state, with core levels and field gradients, in VASP (154 atoms): 2,568 s on 16 vCPUs (Intel Xeon)."]}